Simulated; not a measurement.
{"formula": "Y8Pd24Al", "space_group": "Pm-3m", "property": "relaxed structure and formation energy", "method": {"name": "r²SCAN", "program": "dft", "known_error": "On alloys and other crystals with few anions or none in our tests, it missed measured formation enthalpies by 0.05 eV per atom and volumes by 1.5% on average. Its competing phases and elements may have used any of our builds. Put on one zero, their energies agreed within 0.13 meV per atom in nine of ten, but about one magnetic run in fifty ended in another state."}, "notes": ["A learned potential took the relaxation's first steps, and DFT finished it. No distortion of lower symmetry was looked for, except any that an order of spins or orbitals brings, so the crystal may be unstable against one.", "The hull is built from a list of measured and predicted phases of these elements, in the same method. Most of those were relaxed by a learned potential and then loosely by DFT, which in a few left the potential's cell as it was.", "In our tests the cohesive energies of 22 transition metals missed by 0.4 eV per atom on average, and a compound carries its elements' errors in proportion.", "The states at the Fermi level are averaged over about 0.1 eV.", "A label such as Pd1 counts that element's sites, in the structure's order.", "The formation energy is relative to hcp Y (ferromagnetic in r²SCAN, unlike the real metal; the moments lower that metal by about 40 meV per Y atom), fcc Pd (ferromagnetic in r²SCAN, unlike the real metal; the moments lower that metal by about 10 meV per Pd atom) and fcc Al.", "Our list of phases has no other structure of this formula, so none was compared."], "structure": {"cell": {"a": 8.284}, "sites": [["Y", "8g", 0.2517, 0.2517, 0.2517], ["Pd", "6e", 0.29, 0, 0], ["Pd", "6f", 0.253, 0.5, 0.5], ["Pd", "12h", 0.26, 0.5, 0], ["Al", "1a", 0, 0, 0]], "relaxed_in": "r²SCAN", "before_relaxation": {"source": "a calculated one from the Materials Cloud three-dimensional crystals database, as copied in the data set Massive Atomic Diversity", "space_group": "Pm-3m", "cell": {"a": 8.203}, "sites": [["Y", "8g", 0.2521, 0.2521, 0.2521], ["Pd", "6e", 0.2908, 0, 0], ["Pd", "6f", 0.2529, 0.5, 0.5], ["Pd", "12h", 0.2601, 0.5, 0], ["Al", "1a", 0, 0, 0]]}}, "values": {"formation_energy_eV_per_atom": -0.922, "energy_above_hull_meV_per_atom": 0, "cohesive_energy_eV_per_atom": 5.01, "band_gap_eV": 0.0, "states_at_fermi_level_per_eV_per_atom": 0.2, "unenhanced_sommerfeld_coefficient_mJ_per_K2_per_mol_of_atoms": 0.46, "density_g_per_cm3": 9.62, "volume_Å3_per_atom": 17.23, "magnetic_order": "none", "dimensions_of_bonding": 3, "is_polar": false, "nearest_neighbours_Å": {"Pd–Al": 2.4, "Pd–Pd": 2.77, "Y–Pd": 2.91}, "neighbours": {"Y": "12 Pd (3 at 2.91, 6 at 2.93 and 3 at 2.97 Å) [cuboctahedron]", "Pd1": "1 Al at 2.40 Å, 4 Pd at 2.77 Å and 4 Y at 2.97 Å", "Pd2": "8 Pd at 2.89 Å and 4 Y at 2.91 Å [cuboctahedron]", "Pd3": "8 Pd at 2.77 to 3.05 Å and 4 Y at 2.93 Å [cuboctahedron]", "Al": "6 Pd at 2.40 Å [octahedron]"}, "shortest_distances_of_other_pairs_Å": {"Y–Al": 3.61}, "lowest_mixture_of_other_formulas": [{"formula": "Y4Pd12Al", "space_group": "Im-3m", "share_of_atoms": 0.515, "formation_energy_eV_per_atom": -0.935, "structure_is_by_analogy": true}, {"formula": "YPd3", "space_group": "Pm-3m", "share_of_atoms": 0.485, "formation_energy_eV_per_atom": -0.883, "structure_is_from": "the Materials Project"}], "energy_above_that_mixture_meV_per_atom": -12}, "notes_on_the_results": {"notes": ["The relaxed crystal is itself among the listed phases, one built by analogy with a form of Ce₈Pd₂₄Al.", "No lower state came from starting with parallel spins."]}, "run_times": {"relaxation_and_ground_state": ["The learned potential PET-MAD, first guess at the structure, which DFT may not use (33 atoms): 13 s on 4 vCPUs (Intel Xeon).", "r²SCAN single point, 2 runs (33 atoms): 17 s (3×3×3 k-mesh, spin-polarised) and 24 s (54 k-points, light settings) on 4 vCPUs (AMD EPYC).", "r²SCAN single point, 3 runs (33 atoms): from 13 s (54 k-points, spin-polarised, light settings) to 31 s (500 k-points) on 16 vCPUs (AMD EPYC), summing to 59 s.", "r²SCAN relaxation (33 atoms, 5×5×5 k-mesh, 6 steps): 17 s on 16 vCPUs (AMD EPYC).", "r²SCAN single point with band energies (33 atoms, 5×5×5 k-mesh, bands at 36 k-points): 23 s on 16 vCPUs (AMD EPYC).", "Together these used 30 vCPU-minutes."]}}